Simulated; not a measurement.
{"formula": "YbBi2O4Cl", "space_group": "P4/mmm", "property": "magnetic ordering temperature, exchange couplings and magnons", "method": {"name": "r²SCAN fit to collinear orders' energies, with a classical Monte Carlo", "program": "The DFT code and UppASD 6.0.2", "known_error": "Our tests had too few crystals with such spins to give its error."}, "notes": ["The couplings are from the energies of collinear orders, with the relaxed crystal held. 14 runs were made, in cells of up to 32 atoms. The k-meshes have 32 to 72 points.", "The Curie–Weiss temperature is much rougher than an ordering temperature, and can have the wrong sign where couplings compete.", "With the same couplings, quantum spins S would have mean-field and Curie–Weiss temperatures (S + 1)/S times as large as these classical ones.", "The remaining notes are on the crystal's structure and ground state.", "r²SCAN binds trivalent Yb too weakly, by about 0.6 eV for each Yb atom beyond its usual error, and divalent YbCl₂ by 0.4, in our tests against measurement. It also puts Yb's filled 4f levels too high, which narrows the gap of a compound of divalent Yb or closes it.", "Beside the open 4f shell of trivalent Ce, Eu or Yb, the gap in r²SCAN usually opens at the 4f levels, and was 4 to 8 times too narrow in our tests on five oxides.", "With spin–orbit coupling a gap in r²SCAN is usually too narrow, so it needn't be nearer the real one than the gap without.", "r²SCAN can choose the wrong magnetic order, or give one to a crystal that really has none."], "caution": "Some of these results are doubtful; see the notes after them.", "structure": {"cell": {"a": 3.835, "c": 8.955}, "sites": [["Yb", "1a", 0, 0, 0], ["Bi", "2h", 0.5, 0.5, 0.2762], ["O", "4i", 0, 0.5, 0.1511], ["Cl", "1b", 0, 0, 0.5]], "relaxed_in": "r²SCAN", "starting_structure": "a measured one from the Crystallography Open Database"}, "values": {"neel_temperature_K": null}, "measured": ["The measured magnetic order is antiferromagnetic, at low temperature (quoted by Kelly et al., arXiv:2603.09525, 2026).", "The measured Néel temperature is 0.25 K, by heat capacity, on a powder (Park et al., arXiv:2401.05283, 2024).", "A real order can be non-collinear, or repeat over a longer distance than any of the few arrangements that are calculated."], "ground_state": {"method": "r²SCAN", "program": "dft", "energy_above_hull_meV_per_atom": 0, "magnetic_order": "antiferromagnetic"}, "notes_on_the_results": {"notes": ["Because of the f moments of Yb, none of the figures below is given as a value.", "They are fitted to E = −Σ J e·e over pairs of unit vectors, so a positive J favours parallel spins. There are 4 couplings, out to 9.0 Å, which take in those of longer bonds. Of the couplings, 1 is too small to tell from none, and taken as none. The fit misses the energies by 0.01 meV per spin, where those energies span 3.5 meV per spin. The spins are Yb 1.0 μB, by the orders' net moments. Spin–orbit coupling is left out, and the functional describes the f moments of Yb badly, so what follows may be far from the truth.", "The chief couplings in meV, each with the first atom's number of such neighbours and how their spins lie: Yb–Yb −0.44 (4 at 3.83 Å, half opposed), −0.65 (4 at 5.42 Å, opposed), 0.00 (4 at 7.67 Å, parallel).", "All of one atom's couplings add up to: Yb +2.59 meV. In such a sum each counts as positive where it favours this order. In the model, parallel spins lie 3.5 meV per spin above this order, with the structure held.", "In the model this order is stable against every small turn, so no spiral, canting or other order lies lower.", "In a classical Monte Carlo (UppASD) it orders at 4.5 K, against 10 K in mean field. In one direction its order has next to no stiffness, since its layers or chains are hardly coupled or since couplings cancel, and a lone layer or chain of such spins never quite orders. So the Monte Carlo's figure is only an estimate: the temperature at which the order spreads across the finite sample that was simulated, or across one of its layers. Whether and where the real crystal orders would depend on its anisotropy and on quantum fluctuations, which are left out. The Curie–Weiss temperature is −17 K.", "Magnons, by UppASD's linear spin-wave theory without anisotropy: their band is 6.9 meV wide, and long waves travel at 4.0 km/s in the fastest direction. The long waves' speed in the slowest direction couldn't be settled."]}, "run_times": {"this_property": ["r²SCAN single point, 10 runs (16 atoms, spin-polarised): from 27 s (64 k-points) to 75 s (72 k-points) on 4 vCPUs (AMD EPYC), summing to 8.2 min.", "r²SCAN single point, 4 runs (32 atoms, 32 k-points, spin-polarised): 38 to 53 s each on 16 vCPUs (AMD EPYC), summing to 3.0 min.", "UppASD, classical Heisenberg Monte Carlo temperature scan with the model's ground state and spin waves (2 spins and 12 couplings per cell, supercells of some thousands of spins): 31 s on 16 vCPUs (AMD EPYC).", "Together these used 89 vCPU-minutes."]}}